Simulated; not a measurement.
{"formula": "K2EuSiSe5", "space_group": "P2_1/c", "property": "Mössbauer parameters", "of": {"nucleus": "151Eu"}, "method": {"name": "r²SCAN+rVV10", "program": "dft", "known_error": "In our tests its isomer shifts missed 26 measured ones by 1.3 mm/s on average, of a range of 14."}, "notes": ["The parameters are for atoms at rest. Velocities are for the γ ray of 21.54 keV. The coupling is eQVzz, for the ground level's tabulated quadrupole moment Q of +903 mb (Stone, IAEA, INDC(NDS)-0833, 2021).", "The isomer shift is against EuF₃, from the density at the nucleus by a straight line that is fitted to the measured shifts of 26 sites. It spreads the shifts of Eu(II) about half as widely again as they are measured. For Eu(III) it has held only in oxides and a fluoride. Beside Cl and Br, r²SCAN left that ion partly divalent, and its shift 4 mm/s too low. We haven't compared this nucleus's calculated couplings with measured ones.", "Spin–orbit coupling is left out, which can move the gradients at and beside Eu. In our tests it moved some heavy elements' by next to nothing, and Bi's in Bi₂Se₃ by over half.", "The gradients are those of the magnetic state, whose order, uneven filling of the orbitals or slight distortion can give a site a gradient or an asymmetry that the structure's symmetry forbids.", "The remaining notes are on the crystal's structure and ground state.", "r²SCAN can make the volume of a compound of divalent Eu 5% too small.", "r²SCAN puts europium's filled 4f states too high, so the real gap may be much wider than r²SCAN's.", "r²SCAN+rVV10 can choose the wrong magnetic order, or give one to a crystal that really has none."], "caution": "The crystal's structure or ground state is in some doubt; see the notes after the results.", "values": {"sites": {"Eu": {"isomer_shift_mm_per_s": -12.5, "quadrupole_coupling_mm_per_s": -9.78, "Vzz_1e21_V_per_m2": -7.78, "asymmetry": 0.49, "Vzz_axis": "at 50° to its shortest bond (to Se)"}}}, "structure": {"cell": {"a": 11.621, "b": 9.776, "c": 8.822, "beta": 91.28}, "sites": [["K", "4e", 0.0535, 0.1985, 0.0364], ["K", "4e", 0.196, 0.5555, 0.8681], ["Eu", "4e", 0.4855, 0.2308, 0.1004], ["Si", "4e", 0.2525, 0.02, 0.792], ["Se", "4e", 0.0739, 0.5141, 0.1941], ["Se", "4e", 0.2466, 0.6293, 0.496], ["Se", "4e", 0.2868, 0.2406, 0.8531], ["Se", "4e", 0.3997, 0.5393, 0.1376], ["Se", "4e", 0.4151, 0.5629, 0.6652]], "relaxed_in": "r²SCAN+rVV10", "starting_structure": "a measured one from the Crystallography Open Database"}, "ground_state": {"method": "r²SCAN+rVV10", "program": "dft", "energy_above_hull_meV_per_atom": 21, "magnetic_order": "ferromagnetic", "kind_of_order_is_decided_in_this_method": false}, "notes_on_the_results": {"notes": ["No hyperfine field is given, since in our tests at Eu and Gd its contact part was 3 to 8 times the whole measured field.", "The remaining notes are on the crystal's structure and ground state.", "The magnetic order is undecided, since the lowest states are too close to rank with confidence."]}, "run_times": {"this_property": ["r²SCAN+rVV10 single point with electric field gradients (36 atoms, 54 k-points, spin-polarised): 4.2 min on 16 vCPUs (Intel Xeon)."]}}